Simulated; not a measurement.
{"formula": "Pd6In2B", "space_group": "P4/mmm", "property": "electric field gradients and quadrupole couplings", "method": {"name": "r²SCAN", "program": "our DFT code", "known_error": "In our tests on 74 crystals, 83 quadrupole couplings of various elements lay typically 10% from the measured ones, and within 25% four times in five, though small ones can be far off."}, "notes": ["The gradients are for atoms at rest. Vzz is the tensor's principal value of largest size. A coupling is the size of eQVzz/h, for the isotope's tabulated quadrupole moment Q (Stone, IAEA, INDC(NDS)-0833, 2021). A site's number counts its element's sites in the structure's order.", "Spin–orbit coupling is left out, which can move the gradients at and beside In. In our tests it moved some heavy elements' by next to nothing, and Bi's in Bi₂Se₃ by over half."], "caution": "Some of these results are doubtful; see the notes after them.", "structure": {"cell": {"a": 4.198, "c": 7.809}, "sites": [["Pd", "2e", 0, 0.5, 0.5], ["Pd", "2f", 0, 0.5, 0], ["Pd", "2g", 0, 0, 0.2593], ["In", "2h", 0.5, 0.5, 0.2633], ["B", "1a", 0, 0, 0]], "relaxed_in": "r²SCAN", "starting_structure": "a calculated one, made by putting other elements into a structure from the Materials Project or the Crystallography Open Database and relaxing it with the learned potential PET-OMat"}, "values": {"sites": {"Pd1": {"Vzz_1e21_V_per_m2": -7.14, "asymmetry": 0.24, "isotope": "105Pd", "quadrupole_coupling_size_MHz": 114, "highest_NQR_line_MHz": 33.8}, "Pd2": {"Vzz_1e21_V_per_m2": -3.7, "asymmetry": 0.05, "isotope": "105Pd", "quadrupole_coupling_size_MHz": 59.0, "highest_NQR_line_MHz": 17.7}, "Pd3": {"Vzz_1e21_V_per_m2": 0.91, "asymmetry": 0.0, "isotope": "105Pd", "quadrupole_coupling_size_MHz": 14.5, "highest_NQR_line_MHz": 4.34}, "In": {"Vzz_1e21_V_per_m2": 0.69, "asymmetry": 0.0, "Vzz_axis": "along c", "isotope": "115In", "quadrupole_coupling_size_MHz": 12.9, "highest_NQR_line_MHz": 2.15}, "B": {"Vzz_1e21_V_per_m2": -0.28, "asymmetry": 0.0, "isotope": "11B", "quadrupole_coupling_size_MHz": 0.273, "highest_NQR_line_MHz": 0.136}}}, "ground_state": {"method": "r²SCAN", "program": "our DFT code", "energy_above_hull_meV_per_atom": 61, "magnetic_order": "none"}, "notes_on_the_results": {"notes": ["At In, a coarser mesh of k-points changes the gradient by 6%.", "By Löwdin's projections, In's p orbital along the axis of Vzz holds 0.66 electrons, and the two across it 0.69 each on average. These counts move charge from anions to cations, so they compare only between sites with like neighbours, and to about 0.03 electron. In our tests an imbalance of under 0.2 electron followed the gradient poorly.", "The gradient at Pd1, Pd2 and Pd3 is what is left of large parts that cancel. In our repeats of gradients over 0.3 × 10²¹ V/m² that passed our other checks, our DFT code's and VASP's sizes differed by over a quarter at 3 of 36 sites of Pd and 12 of 55 of Pt.", "At Pd1, Pd2, Pd3 and B, a coarser mesh of k-points may change the gradient by up to a quarter, or by 0.04 × 10²¹ V/m² where it is small.", "The remaining notes are on the crystal's structure and ground state.", "The crystal lies 61 meV per atom above another structure of this formula, one from Alexandria in space group Fm-3m."]}, "run_times": {"this_property": ["Our DFT code, r²SCAN single point with electric field gradients (9 atoms, 2,744 k-points): 15 s on 16 vCPUs (AMD EPYC).", "Our DFT code, r²SCAN single point with electric field gradients (9 atoms, 1,352 k-points): 27 s on 4 vCPUs (AMD EPYC).", "Our DFT code, r²SCAN single point (9 atoms, 648 k-points): 28 s on 4 vCPUs (AMD EPYC).", "Together these used 7.7 vCPU-minutes."]}}